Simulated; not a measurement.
{"formula": "AgI", "space_group": "P6_3mc", "property": "large polarons", "method": {"name": "r²SCAN+rVV10, by Fröhlich's model and Feynman's solution of it, from the band masses, the Born charges and the vibrations at Γ, with the response to a field in r²SCAN", "program": "dft", "known_error": "In our tests on six simple semiconductors and halides, the electrons' coupling lay within 20% of the value that follows from measurements in five (listed by Devreese, arXiv:cond-mat/0004497) and was half of it in CuCl (whose measured phonon we took from memory), and holes, edges of d or f bands and compounds of Pb, Bi or Po weren't tested."}, "notes": ["Spin–orbit coupling is left out. Where an edge is made of the levels of I, other than s levels, it can change that carrier's mass severalfold, and the other values change with the mass.", "Masses are in electron masses, at the polar phonons' energy from each band edge, and α is the Fröhlich coupling. The model leaves out short-range forces, which can trap a carrier whatever its α.", "The remaining notes are on the crystal's structure and ground state.", "A real form can lie above another if it is made at high pressure or temperature. DFT can also misrank two forms, as r²SCAN puts rutile above anatase, and hcp Co above bcc.", "r²SCAN+rVV10 puts Cu's and Ag's filled d levels too high, so such a compound's gap is typically 1 to 2 eV too narrow, and can close.", "With spin–orbit coupling a gap in r²SCAN+rVV10 is usually too narrow, so it needn't be nearer the real one than the gap without."], "caution": "Some of these results are doubtful; see the notes after them.", "structure": {"cell": {"a": 4.605, "c": 7.539}, "sites": [["Ag", "2b", "1/3", "2/3", 0], ["I", "2b", "1/3", "2/3", 0.3742]], "relaxed_in": "r²SCAN+rVV10", "starting_structure": "a measured one from the Crystallography Open Database"}, "values": {"electron_frohlich_coupling": 0.714, "electron_polaron_binding_meV": 11, "electron_polaron_mass_m_e": 0.22, "hole_frohlich_coupling": 1.45, "hole_polaron_binding_meV": 22, "hole_polaron_mass_m_e": 1.2, "mean_longitudinal_polar_phonon_meV": 15}, "ground_state": {"method": "r²SCAN+rVV10", "program": "dft", "energy_above_hull_meV_per_atom": 22, "magnetic_order": "none"}, "notes_on_the_results": {"notes": ["ε∞ is 4.67 and ε₀ is 6.22, and 1/ε∞ − 1/ε₀, as a mean over directions, is 0.0535. The longitudinal polar modes that screen most lie at about 15 meV.", "Electrons, at Γ: the conductivity mass is 0.20, and α uses ⟨√m⟩² = 0.20. Summed over the polar modes, α is 0.71, and with a mean phonon of 15 meV the length √(ħ/2mω) is 36.0 Å. The polaron is bound by 10.8 meV, and its mass is 0.22.", "Holes, at Γ: the conductivity mass is 0.92, and α uses ⟨√m⟩² = 0.81, over 2 bands. Summed over the polar modes, α is 1.45, and with a mean phonon of 15 meV the length √(ħ/2mω) is 17.7 Å. The polaron is bound by 22.1 meV, and its mass is 1.2. With the band's anisotropy, the coupling is taken to add to the polaron's mass as α = 1.61 would in a round band. By direction and band, the masses run from about 0.22 to 1.5 or more, so one mass stands for them only roughly.", "The lowest vibration at Γ, at 14 cm⁻¹, is too near zero to tell whether the crystal would distort.", "The remaining notes are on the crystal's structure and ground state.", "The crystal lies 22 meV per atom above another structure of this formula, one from the Materials Project in space group P6_3mc too but with its atoms arranged differently."]}, "run_times": {"this_property": ["r²SCAN+rVV10 finite-difference Γ-point phonons with their ground state (4 atoms, 144 k-points): 12 s on 16 vCPUs (AMD EPYC).", "r²SCAN DFPT permittivity and Born charges with their ground state (4 atoms, 144 k-points, further k-points of its own for the field's response): 39 s on 4 vCPUs (AMD EPYC).", "r²SCAN+rVV10 single point with band energies (4 atoms, 75 k-points, bands at 42 k-points): 9 s on 4 vCPUs (AMD EPYC).", "Together these used 6.4 vCPU-minutes."]}}